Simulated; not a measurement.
{"formula": "Mg2BN2Br", "space_group": "C2/c", "property": "band gap", "method": {"name": "HSE06, without phonons or spin–orbit coupling, but for the values that name the coupling", "program": "dft", "known_error": "In our tests on ten ionic halides to which it gave 4 to 6 eV, HSE06 was 1.1 to 2.6 eV narrower than the measured band gap."}, "notes": ["HSE06's band edges were sought on its k-mesh, at points where the ground state's bands lie at or near their edges, and where its own levels pointed to a narrower gap. So a place that symmetry doesn't fix is usually taken from those bands, and is only rough.", "Coordinates of k are in the reciprocal axes of the conventional cell."], "structure": {"cell": {"a": 9.143, "b": 6.618, "c": 6.49, "beta": 109.36}, "sites": [["Mg", "8f", 0.2421, 0.1029, 0.1637], ["B", "4e", 0, 0.8869, 0.25], ["N", "8f", 0.1549, 0.1126, 0.822], ["Br", "4e", 0, 0.3693, 0.25]], "relaxed_in": "r²SCAN", "starting_structure": "a calculated one from the Materials Project"}, "values": {"band_gap_eV": 4.61, "gap_type": "indirect", "valence_top_at": "near k = (0.56, 0, 0.14)", "conduction_bottom_at": "Γ", "least_direct_gap_eV": 5.09, "least_direct_gap_at": "Γ", "band_gap_with_spin_orbit_eV": 4.61}, "ground_state": {"method": "r²SCAN", "program": "dft", "energy_above_hull_meV_per_atom": 6, "band_gap_eV": 3.97, "magnetic_order": "none"}, "notes_on_the_results": {"notes": ["Spin–orbit coupling doesn't change the gap in r²SCAN on this structure, and so is taken not to change HSE06's."]}, "run_times": {"this_property": ["HSE06 single point with band energies (12 atoms, 30 k-points, bands at 5 k-points): 9 s on 16 vCPUs (AMD EPYC).", "r²SCAN+SOC single point with band energies (12 atoms, 48 k-points, with a search for the band edges over many further k-points): 9 s on 16 vCPUs (AMD EPYC).", "Together these used 4.8 vCPU-minutes.", "Of these, the runs added for a study of the band edges with spin–orbit coupling (methods run: r²SCAN+SOC) used 2.4 vCPU-minutes.", "A calculation may also rest on runs that weren't added for it."]}}